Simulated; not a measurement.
{"step": "AlHI* → AlI* + H*", "face": "Al₃Sc(111)", "about": "Part of a network of reactions for the thermal atomic layer deposition of Al3Sc on itself. The slab was cut from the crystal at rev-vdW-DF2's lattice (a = 4.094 Å), and is 7.3 Å thick, with its lowest 50% of atoms held and Al and Sc outermost. In rev-vdW-DF2 it had the lowest surface energy of 9 endings of 5 low-index faces that aren't polar, each in its smallest cell, at chemical potentials midway between those of the film's equilibria with its two neighbouring solids. In rev-vdW-DF2's tests of this slab with Cl, CO and an adatom, a finer k-mesh than the energies' moved an energy of adsorption by up to 0.03 eV (2.3%), a wider cell (where the site was the same) by 0.04 eV (2.8%), and more held layers by 0.11 eV (7.6%), where the percentages are of those energies' mean size.", "method": "Plane-wave PAW DFT in our DFT code. rev-vdW-DF2 made the structures and vibrations, from starts that learned potentials proposed, and r²SCAN+rVV10, optB88-vdW and RPBE are single points on those structures. optB88-vdW is close kin to rev-vdW-DF2, so their agreement shows little, and RPBE has no dispersion, so it binds large fragments too weakly. A star marks what is adsorbed. Each fragment is alone in its cell on a clean face, where a film that grows is crowded and rough. Energies are electronic, with no zero-point energy unless they say so. The slab is Al48Sc16, with its lowest 32 atoms held, in a cell of 1.16 nm² by 25 Å, with a dipole correction. Its k-mesh is 2×2 shifted for structures and 3×3 shifted for energies, which are extrapolated from a Gaussian smearing of 0.2 eV. Each energy had a search for lower electronic states. rev-vdW-DF2's also tested for a magnet, and the other methods have spin only where it found one. Wavenumbers are with the slab held still, so by the reduced mass the stretch of a bond to one of its atoms is too low, by up to about half where that atom is much the lighter. Reactants and products are each at their lowest found, and apart, from runs that aren't among those timed here. Atoms count as bonded within 1.22 times the sum of their covalent radii plus 0.1 Å, and hollows of different stacking aren't told apart.", "search": "The learned potential PET-MAD began 18 scans and 40 guesses with the bonds half made, and refined the lowest, which it also tried at 24 other places. Another learned potential climbed from 32 copies of the lowest tops. A second search began from a low pose of AlHI* that DFT had relaxed, and DFT also tried pulling that apart. DFT tried 3 of the lowest paths, and a lower one may exist. Moves between sites and conformers are taken to be faster than the step. One calculator jumped between all these structures, which is the likely cause of any warning on its trajectory's energy.", "known_errors": ["Against 15 barriers of small molecules on Ru, Rh, Ir and NiAl, derived from measurements (three are those of functionals that match molecular beams, one of them RPBE), the mean absolute error was 0.41 eV (46% of the mean size) in rev-vdW-DF2, 0.50 (55%) in r²SCAN+rVV10, 0.35 (39%) in optB88-vdW and 0.16 (18%) in RPBE. On average rev-vdW-DF2 put the 7 from the gas 0.56 eV (77%) too low, the 5 splittings on the surface 0.29 eV (31%) too low and the 3 recombinations 0.28 eV (22%) too high. In rev-vdW-DF2, 29 differences between them of over 0.2 eV (0.87 on average) were 58% off, and 86% had the right sign. So rev-vdW-DF2 missed our pass mark (0.2 eV and 25%, with differences under 50% off and 85% right in sign). RPBE met it. Trends between faces are barely tested. No measured case had a halogen, a precursor or a large ligand, or was on Mo or a silicide.", "In all 26 whole reactions that were checked against tabulated enthalpies (of metal halides, carbonyls and RuO₄), all four methods put the way from the gaseous precursor to the film too far uphill, by a mean 1.6 to 1.9 eV a molecule (47% to 57% of the mean size). Their spread doesn't show this error, and how it's shared among the steps is unknown.", "A random 162 steps were searched again on PET-MAD alone, about three times as hard and from another seed. In rev-vdW-DF2 its top was over 0.1 eV lower (about 14% of a typical barrier) in 24, and that much higher in 11. Only 10 of the lower ones were converged saddles that lead to the products, and those were at most 0.5 eV lower.", "As a test of the program alone, VASP made r²SCAN+rVV10 single points on the same structures for 1099 steps of smaller fragments without spin. Its barriers differed from our DFT code's by a mean 0.004 eV (0.6% of their mean size), and by at most 0.03."], "outcome": "On the lowest proposed path DFT found no saddle, and its start relaxed straight to the products. The top is no stationary point: DFT relaxed it with its reacting coordinates held where PET-MAD's path was highest, and with springs on any other bond within the adsorbate that was about to part.", "top_above_the_reactants_eV": {"rev-vdW-DF2": 0.41, "r²SCAN+rVV10": 0.32, "optB88-vdW": 0.43, "RPBE": 0.38, "range": "0.11 eV, 29% of their mean size (0.11 eV without RPBE)"}, "reaction_energy_eV": {"rev-vdW-DF2": -0.14, "r²SCAN+rVV10": -0.29, "optB88-vdW": -0.11, "RPBE": -0.24, "range": "0.18 eV, 92% of their mean size (0.18 eV without RPBE)", "signs": "agree"}, "rates": {"about": "By transition-state theory, at kT/h over the highest in free energy of the top and the two sides, with no tunnelling, diffusion or count of equivalent paths. Where two fragments meet, a constant is per site, and is to be multiplied by both coverages. The adsorbate's atoms vibrate harmonically on a rigid slab, with imaginary modes and those under 50 cm⁻¹ raised to that, which understates the entropy of what is loosely bound.", "°C": [200, 300, 400], "forward": {"rev-vdW-DF2_zero_point_change_to_the_top_eV": -0.05, "rev-vdW-DF2_prefactor_over_the_top_at_300_°C_per_s": "8.1e+12", "log10_rate_constant_per_s": {"rev-vdW-DF2": [9.1, 9.8, 10.3], "r²SCAN+rVV10": [10.0, 10.5, 10.9], "optB88-vdW": [8.8, 9.6, 10.1], "RPBE": [9.4, 10.1, 10.5], "range": [1.2, 0.9, 0.8], "range_without_RPBE": [1.2, 0.9, 0.8]}}, "backward": {"rev-vdW-DF2_zero_point_change_to_the_top_eV": -0.03, "rev-vdW-DF2_prefactor_over_the_top_at_300_°C_per_s": "9.5e+12", "log10_rate_constant_per_s": {"rev-vdW-DF2": [7.5, 8.5, 9.2], "r²SCAN+rVV10": [6.7, 7.8, 8.6], "optB88-vdW": [7.5, 8.5, 9.2], "RPBE": [6.8, 7.9, 8.7], "range": [0.8, 0.7, 0.6], "range_without_RPBE": [0.8, 0.7, 0.6]}}}, "in_rev-vdW-DF2": {"apart": {"AlHI*": "Al to 2 Al and 1 Sc; H to 1 Sc", "AlI*": "Al to 3 Al", "H*": "H to 2 Al and 1 Sc"}, "along_the_path": {"top": {"eV_against_the_top_on_the_structures_mesh": 0.0, "parting_Al1–H2_Å": 2.22, "bonded": "Al to 3 Al; H to 1 Al and 1 Sc"}, "after": {"eV_against_the_top_on_the_structures_mesh": -0.31, "parting_Al1–H2_Å": 3.35, "bonded": "Al to 3 Al; H to 2 Al and 1 Sc"}}, "at_the_top": {"bonds_to_the_slab_Å": {"Al1–Al(s)": [2.54, 2.63, 2.64], "H2–Al(s)": [1.78], "H2–Sc(s)": [2.08]}, "own_bonds_Å": {"Al1–I3": 2.5}, "bader_charge_e": "not given, as its basins were doubtful", "work_function_eV": {"clean": 4.43, "with_it": 4.7}, "d_band_centre_of_the_bonded_atoms_when_clean_eV": 1.95, "largest_move_of_a_slab_atom_Å": 0.3, "wavenumbers_cm-1": "363i 19 21 91 135 172 407 919 1139", "structure_Å": "Al1 0.00 0.00 1.69; H2 -0.90 1.93 1.07; I3 0.00 0.38 4.16; Al(s) 0.29 1.76 -0.24; Al(s) 1.74 -0.93 -0.06; Al(s) -1.44 -1.05 -0.12; Sc(s) -2.60 1.59 -0.10"}}, "run_times": ["a search for a fragment's poses with the learned potential PET-MAD (67 atoms): 144 s on 16 vCPUs (AMD EPYC).", "a search for a step's saddles with the learned potential PET-MAD, 2 runs (67 atoms): 866 to 1,034 s each on 16 vCPUs (AMD EPYC, Intel Xeon).", "rev-vdW-DF2 search for a saddle and its ends in our DFT code, with the learned potential PET-MAD choosing the steps, 3 runs (67 atoms): 599 to 941 s each on 16 vCPUs (AMD EPYC, Intel Xeon).", "rev-vdW-DF2 relaxation of a slab in our DFT code (64 atoms): 17 s on 16 vCPUs (AMD EPYC).", "rev-vdW-DF2 single point on a slab in our DFT code, with a search for lower electronic states, 3 runs (64 to 67 atoms): 14 to 177 s each on 16 vCPUs (AMD EPYC).", "r²SCAN+rVV10 single point on a slab in our DFT code, with a search for lower electronic states, 2 runs (64 to 67 atoms): 59 to 87 s each on 16 vCPUs (AMD EPYC).", "optB88-vdW single point on a slab in our DFT code, with a search for lower electronic states, 2 runs (64 to 67 atoms): 23 to 48 s each on 16 vCPUs (AMD EPYC).", "RPBE single point on a slab in our DFT code, with a search for lower electronic states, 2 runs (64 to 67 atoms): 12 to 27 s each on 16 vCPUs (AMD EPYC).", "searches for saddles and their ends with a learned potential, and not DFT (67 atoms): 21 s on one shared H100.", "rev-vdW-DF2 force constants of an adsorbate by finite differences in our DFT code (67 atoms): 208 s on 16 vCPUs (AMD EPYC)."]}